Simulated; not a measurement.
{"formula": "Au11Bi3", "space_group": "Immm", "property": "relaxed structure and formation energy", "method": {"name": "r²SCAN", "program": "dft", "known_error": "On compounds other than oxides and halides in our tests, it missed measured formation enthalpies by 0.06 eV per atom and volumes by 1.6% on average. Its competing phases and elements may have used any of our builds. Put on one zero, their energies agreed within 0.13 meV per atom in nine of ten, but about one magnetic run in fifty ended in another state."}, "notes": ["A learned potential took the relaxation's first steps, and DFT finished it. No distortion of lower symmetry was looked for, except any that an order of spins or orbitals brings, so the crystal may be unstable against one.", "The hull is built from a list of measured and predicted phases of these elements, in the same method. Most of those were relaxed by a learned potential and then loosely by DFT, which in a few left the potential's cell as it was.", "In our tests the cohesive energies of 22 transition metals missed by 0.4 eV per atom on average, and a compound carries its elements' errors in proportion.", "The states at the Fermi level are averaged over about 0.1 eV.", "A label such as Au1 counts that element's sites, in the structure's order.", "The formation energy is relative to fcc Au and rhombohedral Bi.", "Our list of phases has no other structure of this formula, so none was compared."], "structure": {"cell": {"a": 4.188, "b": 11.29, "c": 12.229}, "sites": [["Au", "2a", 0, 0, 0], ["Au", "4h", 0, 0.3342, 0.5], ["Au", "8l", 0, 0.1276, 0.3717], ["Au", "8l", 0, 0.2054, 0.1568], ["Bi", "2d", 0.5, 0, 0.5], ["Bi", "4j", 0.5, 0, 0.2042]], "relaxed_in": "r²SCAN", "before_relaxation": {"source": "a calculated one from the Alexandria database", "space_group": "Immm", "cell": {"a": 4.165, "b": 11.574, "c": 12.335}, "sites": [["Au", "2a", 0, 0, 0], ["Au", "4h", 0, 0.3322, 0.5], ["Au", "8l", 0, 0.1262, 0.372], ["Au", "8l", 0, 0.207, 0.1584], ["Bi", "2d", 0.5, 0, 0.5], ["Bi", "4j", 0.5, 0, 0.2047]]}}, "values": {"formation_energy_eV_per_atom": 0.065, "energy_above_hull_meV_per_atom": 70, "cohesive_energy_eV_per_atom": 3.11, "band_gap_eV": 0.0, "states_at_fermi_level_per_eV_per_atom": 0.27, "unenhanced_sommerfeld_coefficient_mJ_per_K2_per_mol_of_atoms": 0.63, "density_g_per_cm3": 16.05, "volume_Å3_per_atom": 20.65, "magnetic_order": "none", "formation_energy_with_spin_orbit_eV_per_atom": 0.102, "band_gap_with_spin_orbit_eV": 0.0, "states_at_fermi_level_with_spin_orbit_per_eV_per_atom": 0.27, "dimensions_of_bonding": 3, "is_polar": false, "nearest_neighbours_Å": {"Au–Au": 2.77, "Au–Bi": 2.99}, "neighbours": {"Au1": "8 Au (4 at 2.81 and 4 at 3.01 Å) and 4 Bi at 3.26 Å [cuboctahedron]", "Au2": "8 Au (4 at 2.81 and 4 at 2.87 Å) and 2 Bi at 3.12 Å", "Au3": "6 Au at 2.77 to 3.14 Å and 4 Bi (2 at 2.99 and 2 at 3.26 Å)", "Au4": "8 Au at 2.77 to 3.25 Å and 4 Bi (2 at 3.18, 1 at 3.74 and 1 at 3.84 Å) [1 more Au at 3.83 Å]", "Bi1": "8 Au at 2.99 Å and 2 Bi at 3.62 Å", "Bi2": "14 Au (12 at 3.12 to 3.26 and 2 at 3.74 Å) and 1 Bi at 3.62 Å"}, "lowest_mixture_of_other_formulas": [{"formula": "Au", "share_of_atoms": 0.571}, {"formula": "AuBi", "space_group": "P6_3/mmc", "share_of_atoms": 0.429, "formation_energy_eV_per_atom": -0.012, "structure_is_from": "Alexandria"}], "energy_above_that_mixture_meV_per_atom": 70}, "notes_on_the_results": {"notes": ["The values with spin–orbit coupling rest on a further run, with no atom moved. All the others leave it out. In our tests on four compounds of Pb, formation energies lay 0.12 eV per atom below measured enthalpies on average without the coupling, and 0.03 below with it. The coupling's change in the states at the Fermi level is only rough, above all near a band's edge, since its tetrahedra aren't corrected for the bands' curvature.", "The relaxed crystal is itself among the listed phases, one from Alexandria.", "No lower state came from starting with parallel or opposed spins.", "Its electrons could fill whole bands, but these overlap the next by at least 1.67 eV."]}, "run_times": {"relaxation_and_ground_state": ["The learned potential PET-MAD, first guess at the structure, which DFT may not use (14 atoms): 14 s on 4 vCPUs (Intel Xeon).", "r²SCAN single point, 4 runs (14 atoms): from 17 s (40 k-points, spin-polarised) to 22 s (135 k-points, light settings) on 4 vCPUs (Intel Xeon), summing to 77 s.", "r²SCAN single point, 9 runs: from 5 s (14 atoms, 135 k-points, spin-polarised, light settings) to 39 s (28 atoms, 72 k-points, spin-polarised, light settings) on 16 vCPUs, summing to 2.5 min.", "r²SCAN relaxation, 2 runs (14 atoms): 29 s (288 k-points, 6 steps) and 32 s (135 k-points, 9 steps) on 16 vCPUs (Intel Xeon).", "r²SCAN single point with band energies (14 atoms, 160 k-points, bands at 135 k-points): 11 s on 16 vCPUs (AMD EPYC).", "r²SCAN single point with density of states (14 atoms, 81 k-points, 648-point k-mesh for the density of states): 19 s on 16 vCPUs (Intel Xeon).", "r²SCAN+SOC single point with density of states (14 atoms, 81 k-points, 648-point k-mesh for the density of states): 76 s on 16 vCPUs (Intel Xeon).", "Together these used 91 vCPU-minutes."]}}